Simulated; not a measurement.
{"formula": "LaPd4In2Sn", "space_group": "R-3m", "property": "relaxed structure and formation energy", "method": {"name": "r²SCAN", "program": "dft", "known_error": "On alloys and other crystals with few anions or none in our tests, it missed measured formation enthalpies by 0.05 eV per atom and volumes by 1.5% on average. Its competing phases and elements may have used any of our builds. Put on one zero, their energies agreed within 0.13 meV per atom in nine of ten, but about one magnetic run in fifty ended in another state."}, "notes": ["A learned potential took the relaxation's first steps, and DFT finished it. No distortion of lower symmetry was looked for, except any that an order of spins or orbitals brings, so the crystal may be unstable against one.", "The values with spin–orbit coupling rest on a further run, with no atom moved. All the others leave it out.", "The hull is built from a list of measured and predicted phases of these elements, in the same method. Most of those were relaxed by a learned potential and then loosely by DFT, which in a few left the potential's cell as it was.", "In our tests the cohesive energies of 22 transition metals missed by 0.4 eV per atom on average, and a compound carries its elements' errors in proportion.", "The states at the Fermi level are averaged over about 0.1 eV.", "A label such as Pd1 counts that element's sites, in the structure's order.", "Our list of phases has no other structure of this formula, so none was compared.", "r²SCAN puts grey tin, the reference for Sn, about 0.1 eV per atom too far below white tin, the metal (against the real difference in Mehl et al., arXiv:2010.07168). So a metal's formation energy can be about 0.1 eV too high for each Sn atom, as our fit to measured intermetallics also finds, with a wide scatter. That changes its energy above the hull only where elemental Sn is a competing phase."], "values": {"formation_energy_eV_per_atom": -0.64, "energy_above_hull_meV_per_atom": 111, "cohesive_energy_eV_per_atom": 4.19, "band_gap_eV": 0.0, "states_at_fermi_level_per_eV_per_atom": 0.49, "unenhanced_sommerfeld_coefficient_mJ_per_K2_per_mol_of_atoms": 1.16, "density_g_per_cm3": 9.28, "volume_Å3_per_atom": 20.41, "magnetic_order": "none", "formation_energy_with_spin_orbit_eV_per_atom": -0.636, "band_gap_with_spin_orbit_eV": 0.0, "states_at_fermi_level_with_spin_orbit_per_eV_per_atom": 0.49, "dimensions_of_bonding": 3, "is_polar": false, "nearest_neighbours_Å": {"Pd–In": 2.69, "Pd–Sn": 2.7, "La–Pd": 3.21}, "neighbours": {"La": "8 Pd (6 at 3.21 and 2 at 3.69 Å) and 6 In at 3.56 Å", "Pd1": "3 Sn at 2.76 Å, 4 In (3 at 2.93 and 1 at 2.99 Å), 6 Pd (3 at 3.13 and 3 at 3.22 Å) and 1 La at 3.69 Å", "Pd2": "3 In at 2.69 Å, 1 Sn at 2.70 Å, 3 La at 3.21 Å and 3 Pd at 3.22 Å", "In": "7 Pd (3 at 2.69, 3 at 2.93 and 1 at 2.99 Å), 3 Sn at 3.39 Å and 3 La at 3.56 Å", "Sn": "8 Pd (2 at 2.70 and 6 at 2.76 Å) [cube]"}, "lowest_mixture_of_other_formulas": [{"formula": "LaPd3In2", "space_group": "Pnma", "share_of_atoms": 0.375, "formation_energy_eV_per_atom": -0.795, "structure_is_by_analogy": true}, {"formula": "Pd13In9", "space_group": "P-3m1", "share_of_atoms": 0.306, "formation_energy_eV_per_atom": -0.588, "structure_is_by_analogy": true}, {"formula": "LaPd2Sn2", "space_group": "P4/nmm", "share_of_atoms": 0.278, "formation_energy_eV_per_atom": -0.861, "structure_is_by_analogy": true}, {"formula": "LaPd3Sn2", "space_group": "Pnma", "share_of_atoms": 0.042, "formation_energy_eV_per_atom": -0.813, "structure_is_by_analogy": true}], "energy_above_that_mixture_meV_per_atom": 111}, "structure": {"cell": {"a": 4.557, "c": 27.233}, "sites": [["La", "3a", 0, 0, 0], ["Pd", "6c", 0, 0, 0.1356], ["Pd", "6c", 0, 0, 0.4008], ["In", "6c", 0, 0, 0.2453], ["Sn", "3b", 0, 0, 0.5]], "relaxed_in": "r²SCAN", "before_relaxation": {"source": "a calculated one from the Alexandria database", "space_group": "R-3m", "cell": {"a": 4.637, "c": 26.598}, "sites": [["La", "3a", 0, 0, 0], ["Pd", "6c", 0, 0, 0.1334], ["Pd", "6c", 0, 0, 0.398], ["In", "6c", 0, 0, 0.247], ["Sn", "3b", 0, 0, 0.5]]}}, "notes_on_the_results": {"notes": ["The formation energy is relative to double hcp La, fcc Pd (ferromagnetic in r²SCAN, unlike the real metal; the moments lower that metal by about 10 meV per Pd atom), tetragonal In and grey Sn.", "No lower state came from starting with parallel spins."]}, "run_times": {"relaxation_and_ground_state": ["The learned potential PET-MAD, first guess at the structure, which DFT may not use (8 atoms): 10 s on 4 vCPUs (AMD EPYC).", "r²SCAN single point, 5 runs (8 atoms): from 7 s (50 k-points, spin-polarised) to 19 s (578 k-points) on 4 vCPUs, summing to 62 s.", "r²SCAN relaxation (8 atoms, 256 k-points, 6 steps): 30 s on 4 vCPUs (Intel Xeon).", "r²SCAN single point with band energies (8 atoms, 338 k-points, bands at 156 k-points): 14 s on 16 vCPUs (Intel Xeon).", "r²SCAN single point with density of states (8 atoms, 196 k-points, 1,568-point k-mesh for the density of states): 7 s on 16 vCPUs (AMD EPYC).", "r²SCAN+SOC single point with density of states (8 atoms, 196 k-points, 1,568-point k-mesh for the density of states): 24 s on 16 vCPUs (AMD EPYC).", "Together these used 19 vCPU-minutes."]}}